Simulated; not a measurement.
{"formula": "Nb4V2Si5", "space_group": "Ibam", "property": "pair of antisites", "of": {"defect": "Nb and V on each other's sites", "charge": 0}, "method": {"name": "r²SCAN supercell, relaxed in a fixed cell", "program": "dft", "known_error": "It wasn't checked against measurement; in our tests larger cells changed it by up to 0.52 eV, and may change it by more where the two atoms aren't neighbours or leave their sites."}, "notes": ["Two nearby atoms of unlike elements, from among Nb, Si and V, were exchanged in a supercell of 66 atoms that repeats every 9.3 Å, and all atoms were relaxed in the fixed cell.", "An element's sites are numbered in the order in which the structure lists them."], "structure": {"cell": {"a": 7.859, "b": 16.395, "c": 4.986}, "sites": [["Nb", "8j", 0.1143, 0.1436, 0], ["Nb", "8j", 0.2453, 0.4359, 0], ["V", "8g", 0, 0.3088, 0.25], ["Si", "4a", 0, 0, 0.25], ["Si", "8j", 0.0831, 0.5671, 0], ["Si", "8j", 0.2055, 0.7826, 0]], "relaxed_in": "r²SCAN", "starting_structure": "a calculated one from the Materials Project"}, "values": {"energy_to_exchange_two_nearby_atoms_eV": 0.39}, "ground_state": {"method": "r²SCAN", "program": "dft", "energy_above_hull_meV_per_atom": 0, "magnetic_order": "none"}, "notes_on_the_results": {"notes": ["The cheapest pair is Nb2–V (3.10 Å), whose exchange takes 0.39 eV.", "The mean distance to the atoms that were nearest to each site goes from 2.63 to 2.58 Å with V on Nb2's site (7 Si, which end at 2.43 to 2.84 Å) and from 2.54 to 2.60 Å with Nb on V's site (2 V and 6 Si, which end at 2.54 to 2.71 Å).", "A learned potential (PET-OMat) gave DFT its first guesses, and found no other low minimum by pushing the atoms around this pair, leaving aside any in which it goes back. Also relaxed: Nb1–V (3.12 Å), 0.67 eV higher; Nb1–V (3.37 Å), 0.68 eV higher. That comparison is only on the relaxation's coarser k-points. Further pairs were relaxed only with that potential, which puts Si3–V (2.53 Å), Si2–V (2.47 Å), Si3–V (2.66 Å) and 14 more higher, though it can misrank them."]}, "run_times": {"this_property": ["The learned potential PET-OMat, relaxations of a supercell with an antisite pair (66 atoms, 20 defect positions): 27 s on 16 vCPUs (Intel Xeon).", "r²SCAN relaxation in a fixed cell, 6 runs (66 atoms, 18 k-points): from 50 s (4 steps) to 3.2 min (spin-polarised, 5 steps) on 16 vCPUs (Intel Xeon), summing to 10 min.", "r²SCAN single point, 6 runs: from 1.9 min (66 atoms, 18 k-points, spin-polarised) to 6.7 min (66 atoms, 168 k-points) on 16 vCPUs (Intel Xeon), summing to 18 min.", "r²SCAN single point (22 atoms, 54 k-points): 22 s on 4 vCPUs (Intel Xeon).", "Together these used 7.8 vCPU-hours.", "Its runs, timed or not, include those on the perfect crystal."]}}